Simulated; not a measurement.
{"formula": "Cd0.75Sn0.25S", "space_group": "P6_3mc", "property": "random alloy", "of": {"alloy": "Cd1-xSnxS", "x": 0.25}, "method": {"name": "r²SCAN+rVV10 on a special quasirandom cell of 96 atoms, at 0 K and without the entropy of mixing; the gap is HSE06's without spin–orbit coupling, self-consistent on one k-point, plus what a dense mesh adds in the end members, and with degenerate band edges averaged", "program": "The DFT code, and icet 4.0 for the arrangement", "known_error": "In our tests on 14 alloys of tetrahedral semiconductors, the gap (with spin–orbit coupling, where that was calculated) was on average 0.2 eV narrower than the measured one (mostly at low temperature); and six alloys' interaction parameters lay on average 0.03 eV from those fitted to phase diagrams, usually above."}, "notes": ["The distances are means over each shared site's 4 nearest atoms in the structure that is given, and leave out any bond that the cell has formed since.", "The formation energy is relative to hcp Cd, grey Sn and orthorhombic S₈.", "Coordinates of k are in the reciprocal axes of the conventional cell."], "caution": "Some of these results are doubtful; see the notes after them.", "values": {"band_gap_eV": 1.66, "band_gap_with_spin_orbit_eV": 1.65, "gap_type": null, "bowing_at_this_x_eV": null, "end_members_gaps_in_this_structure_eV": {"CdS": 2.23}, "mixing_energy_meV_per_atom": 14.7, "interaction_parameter_eV_per_shared_site": 0.157, "formation_energy_eV_per_atom": -0.641, "density_g_per_cm3": 4.74, "volume_Å3_per_atom": 25.58, "volume_above_vegards_law_percent": -2.6, "mean_lengths_of_the_given_structures_bonds_Å": {"Cd–S": 2.55, "Sn–S": 2.8}}, "structure": {"cell": {"a": 4.262, "c": 6.541}, "sites": [[{"Cd": 0.75, "Sn": 0.25}, "2b", "1/3", "2/3", 0], ["S", "2b", "1/3", "2/3", 0.384]], "relaxed_in": "r²SCAN+rVV10", "starting_structure": "one between the relaxed CdS and SnS, both begun in the structure of CdS, which is a measured one from the Crystallography Open Database"}, "ground_state": {"method": "r²SCAN+rVV10", "program": "dft", "energy_above_hull_meV_per_atom": 79}, "notes_on_the_results": {"notes": ["The cell didn't keep the structure that is given, since its atoms moved up to 2.0 Å from their sites and it was strained by 5%, so its values are those of a distorted form.", "The valence top has only 5% of its weight near k = (0.12, 0.12, 0) and the conduction bottom has only 39% of its weight at Γ, unlike an end member's, so the gap counts as neither direct nor indirect. It may be narrower in a larger cell.", "The bowing has no value, since the end members' structures differ too much. Taken as they stand, the gaps would give 6.43 eV.", "That figure is of the gap from near k = (0.12, 0.12, 0) to Γ, which is 2.62 eV in CdS and 3.63 in SnS.", "In the form that it relaxes to, SnS has a gap of 1.27 eV.", "SnS keeps this space group, but differs much from CdS in its atoms' places or its cell's shape, and the mixing energy and Vegard's law are taken from that form.", "By a learned potential, SnS would distort in this structure and gain 102 meV per atom. Its energy and volume leave that out, while the alloy's cell was free to distort, so the mixing energy may be too low, and the departure from Vegard's law may be the distortion's.", "Among measured and predicted phases the hull is of CdS (P6_3mc) and SnS (Pnma), and lies 64 meV per atom below those end members.", "The structure is the supercell's average, in CdS's symmetry, and the atoms lie up to 2.05 Å from its sites. A learned potential took the relaxation's first steps, and DFT finished it."]}, "run_times": {"this_property": ["r²SCAN+rVV10 single point, 2 runs (4 atoms): 6 s (144 k-points, spin-polarised) and 7 s (486 k-points) on 4 vCPUs (AMD EPYC).", "r²SCAN+rVV10 relaxation (4 atoms, 144 k-points, 5 steps): 4 s on 4 vCPUs (AMD EPYC 9R45).", "r²SCAN+rVV10 single point with band energies, 2 runs (4 atoms, 144 k-points): 6 s (bands at 3 k-points) and 7 s (bands at 64 k-points) on 4 vCPUs (AMD EPYC).", "The learned potential PET-MAD, first guess at the structure, which DFT may not use (4 atoms): 13 s on 4 vCPUs (AMD EPYC).", "r²SCAN+rVV10 single point, 5 runs (4 atoms): from 6 s (448 k-points) to 8 s (100 k-points, spin-polarised) on 4 vCPUs (AMD EPYC), summing to 34 s.", "r²SCAN+rVV10 relaxation, 4 runs (4 atoms): from 6 s (4×4×4 k-mesh, 2 steps) to 14 s (448 k-points, 6 steps) on 4 vCPUs (AMD EPYC), summing to 42 s.", "r²SCAN+rVV10 relaxation (96 atoms, 2×2×2 k-mesh, 7 steps): 3.1 min on 16 vCPUs (AMD EPYC).", "r²SCAN+rVV10 single point with band energies, 4 runs (4 atoms): from 5 s (100 k-points, bands at 18 k-points) to 8 s (100 k-points, bands at 70 k-points) on 4 vCPUs (AMD EPYC), summing to 23 s.", "r²SCAN+rVV10 single point with band energies (96 atoms, 1 k-point, bands at 5 k-points): 41 s on 16 vCPUs (AMD EPYC).", "The learned potential PET-MAD, relaxations of the shaken end members, with the choice of their supercell (96 atoms): 3.2 min on 4 vCPUs (AMD EPYC).", "HSE06 single point with band energies, 4 runs (4 atoms, bands at 3 k-points): from 13 s (24 k-points) to 19 s (144 k-points) on 16 vCPUs (AMD EPYC), summing to 67 s.", "icet and the learned potential PET-MAD, search for a special quasirandom structure, and its relaxation to start DFT from (96 atoms): 2.3 min on 4 vCPUs (AMD EPYC).", "r²SCAN+rVV10+SOC single point with band energies, 2 runs (4 atoms, 24 k-points, bands at 3 k-points): 8 s each on 4 vCPUs (AMD EPYC).", "r²SCAN+rVV10+SOC single point with band energies (96 atoms, 1 k-point, bands at 2 k-points): 2.6 min on 16 vCPUs (AMD EPYC).", "HSE06 single point with unfolded bands (96 atoms, 1 k-point, bands at 3 k-points): 29 min on 32 vCPUs (AMD EPYC).", "Together these used 18 vCPU-hours.", "Its runs, timed or not, include those on its pure end members."]}}